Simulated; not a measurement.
{"formula": "TiBiSb", "space_group": "Fmmm", "property": "Bader charges", "method": {"name": "r²SCAN, with Bader's analysis of the density", "program": "our DFT code", "known_error": "In our tests on over 100 crystals, our DFT code's and VASP's mean charges of an element differed by 0.01 e in the median, and by about 0.3 e at most, in perchlorates, where our DFT code's match a calculation with all the electrons."}, "notes": ["A Bader charge is not an oxidation state: in a salt it's usually smaller, and in an alloy it also counts how the atoms share the space.", "Our own script averages the atoms' charges, and gives any maximum of the density on a bond between two like atoms of a non-metal or metalloid to those atoms.", "Electrons between the atoms, as in an electride, count as an atom's unless the density has a maximum there.", "The values leave out spin–orbit coupling."], "values": {"mean_charges_e": {"Ti": 1.08, "Bi": -0.42, "Sb": -0.66}, "mean_basin_volumes_Å3": {"Ti": 12.5, "Bi": 28.0, "Sb": 28.3}}, "structure": {"cell": {"a": 5.86, "b": 9.566, "c": 9.825}, "sites": [["Ti", "8f", 0.25, 0.25, 0.25], ["Bi", "8h", 0, 0.1568, 0], ["Sb", "8i", 0, 0, 0.3478]], "relaxed_in": "r²SCAN", "starting_structure": "a calculated one from the Open Quantum Materials Database"}, "ground_state": {"method": "r²SCAN", "program": "our DFT code", "energy_above_hull_meV_per_atom": 103, "magnetic_order": "none"}, "run_times": {"this_property": ["Our DFT code, r²SCAN single point with Bader charges (6 atoms, 9×9×9 k-mesh): 29 s on 4 vCPUs (Intel Xeon)."]}}